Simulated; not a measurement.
{"formula": "Cs7Np3O6Cl12", "space_group": "I-43d", "property": "a calculation that gave no result", "of": {"calculation": "a slab", "settings": {"faces": 3, "most_electrons": 2100, "hybrid_electrons": 1200, "states": true, "thickness": 12, "hybrid": false}, "face": "(2 1 1)", "cut": "1 of 2"}, "method": {"name": "a slab, for the crystal as relaxed in r²SCAN+rVV10", "program": "dft"}, "notes": ["The remaining notes are on the crystal's structure and ground state.", "A partly filled 5f shell has several states in r²SCAN, and a calculation can end in one that is up to 0.1 eV per atom above the lowest, with another gap and another ranking of the magnetic orders.", "The ground state's moments on neptunium are the spins alone, without the orbital moments that spin–orbit coupling brings. The real moments on neptunium, and their order, may be quite different, or they may vanish.", "r²SCAN+rVV10 can give a metal moments that are too large, or that the real one lacks, and can choose the wrong order."], "caution": "The crystal's structure or ground state is in some doubt; see the notes after the results.", "structure": {"cell": {"a": 14.884}, "sites": [["Cs", "12a", 0.375, 0, 0.25], ["Cs", "16c", 0.1001, 0.1001, 0.1001], ["Np", "12b", 0.875, 0, 0.25], ["O", "24d", 0.7556, 0, 0.25], ["Cl", "48e", 0.0602, 0.4202, 0.8709]], "relaxed_in": "r²SCAN+rVV10", "starting_structure": "a calculated one from the Materials Project"}, "ground_state": {"method": "r²SCAN+rVV10", "program": "dft", "energy_above_hull_meV_per_atom": 0, "magnetic_order": "ferromagnetic", "kind_of_order_is_decided_in_this_method": false}, "notes_on_the_results": {"notes": ["The slab of (2 1 1) gave no values. A run needed more time or memory than it was given.", "The remaining notes are on the crystal's structure and ground state.", "The magnetic order is undecided, since the lowest states are too close to rank with confidence.", "A distortion to a lower symmetry shifts atoms by up to 0.05 Å, which is averaged out in the structure that is given.", "The ground state's Fermi level lies less than 0.1 eV above a gap of about 0.6 eV, with 2 electrons between them for every 56 atoms, and about 0.1 eV below a gap of about 0.3 eV, with 6 holes between them for every 56 atoms. r²SCAN puts the filled 5f levels of neptunium too high and the empty ones too low, which can close a gap, and then makes its magnetic order unreliable. Such salts are usually insulators, so the real crystal may well have a gap."]}, "run_times": {"this_calculation": ["The learned potential PET-OMat, first guess at the structure, which DFT may not use (56 atoms): 10 s on 4 vCPUs (AMD EPYC).", "The learned potential PET-OMat, screening and relaxations of candidate slabs, 6 runs: from 11 s (at most 96 atoms) to 14 min (at most 171 atoms, 6 faces) on 16 vCPUs, summing to 29 min.", "r²SCAN+rVV10 relaxation in a fixed cell (56 atoms, 9 k-points, spin-polarised, cell with vacuum, 12 steps): 2.2 h on 16 vCPUs (AMD EPYC).", "r²SCAN+rVV10 single point, with its SCF unconverged (56 atoms, 25 k-points, spin-polarised, cell with vacuum): 77 min on 32 vCPUs (Intel Xeon).", "r²SCAN+rVV10 single point, 2 runs (56 atoms, spin-polarised): 2.4 h (175 k-points) and 2.6 h (25 k-points, cell with vacuum) on 32 vCPUs.", "r²SCAN+rVV10 relaxation in a fixed cell, with its SCF unconverged, 5 runs (112 atoms, spin-polarised, cell with vacuum): from 43 min to 3.2 h (both of those: 9 k-points) on 32 vCPUs, summing to 10 h.", "r²SCAN+rVV10 relaxation in a fixed cell, out of memory, 5 runs (112 atoms, spin-polarised, cell with vacuum): from 5 s (6 k-points) to 29 s (9 k-points) on 32 vCPUs (Intel Xeon), summing to 53 s.", "r²SCAN+rVV10 relaxation in a fixed cell, unfinished, 2 runs (112 atoms, 6 k-points, spin-polarised, cell with vacuum): 8.9 to 9.2 h each on 32 vCPUs (Intel Xeon).", "Together these used 1154 vCPU-hours."]}}